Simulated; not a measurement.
{"formula": "CuNbS3", "space_group": "Pnma", "property": "point defect", "of": {"defect": "W on Nb's site"}, "method": {"name": "r²SCAN supercell at one k-point, searched from several starting structures in PBEsol, corrected for its size, and set against HSE06's band edges", "program": "VASP 6.6.1, with our DFT code for the band edges and the permittivity, and pydefect 0.10.1 for the correction"}, "notes": ["Where W has a partly filled d or f shell, its levels are less sure, since r²SCAN misplaces such a shell.", "Only the nearest neighbours are listed, so longer bonds may be left out.", "The remaining notes are on the crystal's structure and ground state.", "r²SCAN puts Cu's and Ag's filled d levels too high, so such a compound's gap is typically 0.6 to 1.1 eV too narrow, and can close."], "caution": "Some of these results are doubtful; see the notes after them.", "structure": {"cell": {"a": 9.542, "b": 3.512, "c": 11.926}, "sites": [["Cu", "4c", 0.2287, 0.25, 0.2132], ["Nb", "4c", 0.3944, 0.25, 0.8657], ["S", "4c", 0.277, 0.25, 0.3988], ["S", "4c", 0.4182, 0.25, 0.0986], ["S", "4c", 0.4157, 0.25, 0.6748]], "relaxed_in": "r²SCAN", "starting_structure": "a calculated one from the Open Quantum Materials Database"}, "values": {"host_band_gap_eV": 1.01, "stable_charges": [1, 0], "further_charges_may_be_stable": true, "transition_levels": [{"charges": "+1/0", "above_valence_band_eV": null, "below_conduction_band_eV": null}], "formation_energy_with_fermi_level_at_valence_band_top_eV": {"+1": 0.09, "0": null, "-1": 1.86}, "formation_energy_with_fermi_level_in_mid_gap_eV": 0.59, "growth_for_these_energies": {"favours_the_defect": "most", "chemical_potentials_from_elements_at_0_K_eV": {"W": -2.72, "Nb": -3.86}, "in_equilibrium_with": ["elemental S", "solid Cu₃NbS₄ from the Materials Project", "solid WS₂ from the Materials Project"]}, "unpaired_electrons": {"+1": 0, "0": 1}}, "ground_state": {"method": "r²SCAN", "program": "our DFT code", "energy_above_hull_meV_per_atom": 0, "magnetic_order": "none"}, "notes_on_the_results": {"notes": ["Charges from +1 to −1 were calculated, in a supercell of 60 atoms whose images lie 9.5 Å apart. There, at one mean-value k-point, away from Γ, VASP relaxed ten defect structures with PBEsol, and then, with r²SCAN, the best at each charge that the defect held. A relaxation stops, often at its first step in the second functional, once it is predicted to gain under 4 meV more in the first or 8 meV in the second, and that gain is counted. One that runs out of steps may have up to 50 meV left. The size correction (after Kumagai and Oba) uses a static permittivity of 9 to 55 by axis, from our DFT code's perturbation theory with r²SCAN. That functional gives this crystal a direct gap of only 0.54 eV, so the permittivity is a rough one, from a coarse k-mesh that avoids the points of high symmetry.", "Aligned by the mean electrostatic potential, HSE06's valence-band top lies 0.43 eV below r²SCAN's, and its conduction-band bottom 0.09 eV above r²SCAN's, whose gap is 0.50 eV with the supercell's settings. Unless it is said below, a deep level stays put while those edges move, so its depth changes by that edge's shift.", "It isn't known whether the defect can turn negative.", "At a charge of +1, it has 6 S at 2.24 to 2.71 Å and 2 Cu at 2.76 Å, where Nb had 6 S at 2.29 to 2.79 Å and 2 Cu at 2.79 Å. At a charge of 0 the defect has the localised electron. 33% of its orbital is on one W, with 16% on one Nb nearby. The W's 6 bonds to S, of 2.24 to 2.71 Å, change by between −0.03 and +0.04 Å.", "The following capture's numbers are only for information, and aren't settled, since the energy of one of its two charges isn't. At a charge of 0 the defect can capture a hole from the valence-band top, which frees 0.72 eV. The atoms then move, by 1.7 amu^½ Å in mass-weighted distance, and give 0.17 eV to phonons, so the emission peaks at 0.56 eV. Of that relaxation, 0.08 eV is the correction for the cell's size, mostly for the ions' polarisation beyond it. The motion and its forces are only those within the cell. By the forces that set off that motion, the phonons' mean energy is 25 meV, and so the Huang–Rhys factor is 6.8. That makes the band 0.15 eV wide at half its height in the cold, and 0.23 eV at 300 K. The two states' parabolas cross 0.46 eV up, which is the classical barrier to capture without light. Any error in HSE06's gap passes into these energies.", "At a charge of 0 the electron is loosely trapped. In our tests such ones came out up to 1.1 eV deeper than in HSE06, so that charge's energy and levels aren't settled.", "These numbers aren't settled, and are only for information. With the Fermi level at the valence-band top, the formation energy came out at 0.81 eV at a charge of 0. A localised carrier's energy is from an orbital of the distorted cell without it, and moves with its band edge from r²SCAN to HSE06. Counted from the valence-band top, the runs put the level (+1/0) at 0.72 eV."], "on_the_method": {"known_error": "Twenty donors' levels were 0.15 eV from measured ones on average, but the seven deeper than 0.1 eV were 0.4 off and the worst 1.4; formation energies were 0.5 eV off for Schottky and Frenkel pairs, nearly all in halides, and a like calculation of neutral oxygen vacancies was 0.8 eV off."}}, "run_times": {"this_property": ["Our DFT code, r²SCAN single point (20 atoms, 24 k-points): 18 s on 4 vCPUs (Intel Xeon).", "Our DFT code, HSE06 single point with band energies (20 atoms, 48 k-points, bands at 3 k-points): 2.5 min on 32 vCPUs (Intel Xeon).", "Our DFT code, r²SCAN single point with band energies (20 atoms, 48 k-points, bands at 4 k-points): 21 s on 4 vCPUs (Intel Xeon).", "Our DFT code, r²SCAN DFPT permittivity and Born charges with their ground state (20 atoms, 24 k-points): 5.8 min on 16 vCPUs (Intel Xeon).", "Our DFT code, r²SCAN DFPT Γ-point phonons with their ground state (20 atoms, 24 k-points): 45 min on 16 vCPUs (Intel Xeon).", "pydefect, finite-size charge corrections, 15 runs: 2 to 3 s each on 4 vCPUs (AMD EPYC), summing to 34 s.", "Its runs, timed or not, include those on the perfect crystal, and any on an element, but not those behind its hull of competing phases."]}}